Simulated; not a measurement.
{"title": "Cl* + H* → HCl(g), at two bonded surface atoms (Al–Cl and N–H) on AlN(10-10)", "sort": "recombinative desorption", "process": "epitaxy on AlN from the vapour, or its doping, pretreatment or contamination", "equation": "Cl* + H* → HCl(g)", "surface": "AlN(10-10): the unreconstructed m-plane. It is clean but for the reacting site. The site is two bonded surface atoms (Al and N), of which the first bears Cl and the second H. In the equation, * marks a group on the surface.", "series": [{"series": "recombinative desorption, as the reaction changes (crystal: AlN; face: (10-10); cover of the other sites: none; site: two bonded surface atoms)", "what_changes": "the reaction", "here": "Cl* + H* → HCl(g), at two bonded surface atoms (Al–Cl and N–H)"}, {"series": "recombinative desorption, as the crystal changes (reaction: Cl* + H* → HCl(g); face: (10-10); cover of the other sites: none; site: two bonded surface atoms)", "what_changes": "the crystal", "here": "AlN, at two bonded surface atoms (Al–Cl and N–H)"}, {"series": "recombinative desorption, as the face changes (reaction: Cl* + H* → HCl(g); crystal: AlN; cover of the other sites: none; at two bonded surface atoms (Al–Cl and N–H))", "what_changes": "the face", "here": "(10-10)"}, {"series": "recombinative desorption, as the site changes (reaction: Cl* + H* → HCl(g); crystal: AlN; face: (10-10); cover of the other sites: none)", "what_changes": "the site", "here": "at two bonded surface atoms (Al–Cl and N–H)"}], "method": {"slab": "The slab has 6 atomic layers, and was built at the bulk's r²SCAN+rVV10 lattice constants. Its lowest two layers are held, as is the underside's ending of H. The top's reconstruction and cover were chosen, and weren't tested against others. For this record DFT relaxed all but the 48 held atoms of the slab's 114 (Al₄₈N₄₈H₁₇Cl), in a periodic cell of 12.42 by 9.95 Å at 90° (1.23 nm²) that is 22.5 Å high.", "dft": "Plane-wave PAW DFT in our DFT code, with a cutoff of 510 eV (around which the plane waves fade out), a 2×2 mesh of k-points shifted from Γ by 0.5 and 0.5 of a step, Gaussian smearing of 0.02 eV and a dipole correction. Each gas is one molecule in a box, at the same cutoff. Structures were converged on r²SCAN+rVV10's own forces, to 0.03 eV/Å unless a doubt says otherwise, by our optimiser, in which a learned potential only chooses the next point. Each energy is then a single point with a search for lower electronic states, magnetic ones included. The values in HSE06-D3(BJ), rev-vdW-DF2, RPBE and ωB97M-V are such single points on r²SCAN+rVV10's structures, and not those methods' own minima or saddles. RPBE has no dispersion term, so can put a state that dispersion binds, as it does a large adsorbed molecule, far too high.", "search": "Paths were searched with the potential PET-MAD (PET-MAD-S 1.6, learned from r²SCAN without spin), with D3(BJ) added. From 1 choice of reacting atoms it relaxed 80 poses with the bonds half made, tried to climb from 1 of them to saddles, and drove the bonds from 10 other starts, and found 10 paths, repeats included. One of the lowest paths was then tried in DFT. A lower path, or another reaction altogether, may exist.", "zero_point_terms": "They are harmonic, from the vibrations of 8 atoms at and around the reacting bonds, with all the others held. Each is for r²SCAN+rVV10's own states, and needn't suit a method whose value is between others.", "warnings": "The optimiser's points go through the program's interface for dynamics, which can warn of a trajectory's energy whenever the search jumps to an unrelated structure. A real change of electronic state at a given structure shows against its single point, and is then listed as a doubt."}, "known_errors": ["This sort of step missed our check against measurements. Against 6 measured barriers to the desorption of H₂ from Si, Ge and diamond, and of HCl and HBr from Ge, with zero-point terms added and the lowest of our mechanisms for each, r²SCAN+rVV10 was off by 0.33 eV on average (15% of their mean size), and too high in 4. On the same structures the error was 0.34 eV (15%) in HSE06-D3(BJ), 0.43 eV (19%) in rev-vdW-DF2, 0.49 eV (21%) in RPBE. Of 8 differences over 0.3 eV between those cases, r²SCAN+rVV10 had the right sign in 8, and was off by 0.63 eV (39%) on average. Most of the references rest on desorption peaks with an assumed prefactor, and are uncertain by about 15%. The largest misses, on diamond, are each for one mechanism. ", "In 94 random steps of this kind, a second search with two to four times the tries found a path more than 0.1 eV lower, or one with no barrier, in 6, where barriers averaged 1.0 eV. Six slower ones hadn't ended, and neither search can find a mechanism that wasn't among its routes.", "On our structures, mostly of non-metals, VASP's single points repeated 133 of r²SCAN+rVV10's barriers to 0.008 eV on average (1% of their mean size), and 159 reaction energies to 0.012 eV (1%). A finer k-mesh moved such values by under 0.01 eV on average (under 1%), and by 0.17 eV at most.", "Energies are electronic ones, extrapolated to no smearing, with no zero-point, thermal or entropy terms and no spin–orbit coupling. They hold for this slab and coverage, and the slab's size wasn't varied for this case."], "reacting_bonds": {"site_and_mechanism": "the two groups join and leave", "bonds_to_form": ["Cl114–H113"], "bonds_to_break": ["N6–H113"], "bonds_free_to_break_or_stay": ["Al2–Cl114"]}, "outcome": "No saddle was found. The atoms were dragged into the product's bonding, and fell out of it when they were let go. So as far as it was followed, the step needs only the rise to the products apart. The rest of the way to the gas wasn't calculated.", "values": [{"quantity": "rise with no saddle", "definition": "The energy of the products apart less that of the surface before the step. r²SCAN+rVV10 found no saddle on the way. The other methods didn't test for one.", "eV": {"r²SCAN+rVV10": 3.51, "HSE06-D3(BJ)": 3.59, "rev-vdW-DF2": 3.25, "RPBE": 2.89, "ωB97M-V": 3.51}, "agreement": "The slab's 4 methods with dispersion span 0.34 eV, or 10% of r²SCAN+rVV10's value.", "zero_point_term_to_add_eV": {"r²SCAN+rVV10": -0.16}}, {"quantity": "reaction energy", "definition": "The energy of the products apart less that of the surface before the step. It's negative where the step releases energy. The surface after is the lowest of 2 relaxed forms.", "eV": {"r²SCAN+rVV10": 3.51, "HSE06-D3(BJ)": 3.59, "rev-vdW-DF2": 3.25, "RPBE": 2.89, "ωB97M-V": 3.51}, "agreement": "The slab's 4 methods with dispersion agree on the sign, and span 0.34 eV, or 10% of r²SCAN+rVV10's value. RPBE, without dispersion, has the same sign as r²SCAN+rVV10.", "zero_point_term_to_add_eV": {"r²SCAN+rVV10": -0.16}}], "states": {"about": "All of these are r²SCAN+rVV10's, unless a key names another method. An atom's number is its place in the cell, and a bonded neighbour is any atom within about 1.3 times the sum of the covalent radii, which at a saddle can be a mere contact. Energies count from the surface before the step, with any arriving gas far away. Stiff vibrations are the harmonic ones above 1300 cm⁻¹, of the atoms around the reacting bonds alone. A slab's gap and edges are those of the whole thin slab at its k-points, surface states and underside included, so they aren't the material's own. Those points omit Γ, so they can overstate even the slab's gap, and serve only to compare states. Where a molecule has no bound empty level, its LUMO is a state of its box. The dipole is the whole cell's, and is positive where its positive end is on top.", "in_order": [{"state": "the surface before the step", "is": "a minimum", "energy_eV": 0.0, "lengths_Å": {"Cl114–H113": 2.81, "N6–H113": 1.02, "Al2–Cl114": 2.14}, "stiff_vibrations_per_cm": [3435], "bonded_neighbours_Å": {"Al2": "N22 1.88, N23 1.88, N6 1.91, Cl114 2.14", "N6": "H113 1.02, Al26 1.88, Al27 1.88, Al2 1.91", "H113": "N6 1.02", "Cl114": "Al2 2.14"}, "bader_charges_e": {"Al2": 2.5, "N6": -2.05, "H113": 0.37, "Cl114": -0.85}, "gap_eV": {"r²SCAN+rVV10": 3.34, "HSE06-D3(BJ)": 4.09}, "band_edges_from_the_vacuum_eV": {"r²SCAN+rVV10": {"highest_filled": -6.08, "lowest_empty": -2.74}, "HSE06-D3(BJ)": {"highest_filled": -6.59, "lowest_empty": -2.5}}, "dipole_e_Å": 0.69}, {"state": "the path's start", "is": "a minimum", "energy_eV": 0.0, "lengths_Å": {"Cl114–H113": 2.81, "N6–H113": 1.02, "Al2–Cl114": 2.14}}, {"state": "the path's end", "is": "no minimum, but the point to which the atoms were dragged", "energy_eV": 3.3, "lengths_Å": {"Cl114–H113": 1.28, "N6–H113": 3.22, "Al2–Cl114": 3.95}}, {"state": "the surface after the step", "is": "a minimum", "bonded_neighbours_Å": {"Al2": "N6 1.76, N22 1.84, N23 1.84", "N6": "Al2 1.76, Al26 1.83, Al27 1.83"}, "bader_charges_e": {"Al2": 2.43, "N6": -2.42}, "gap_eV": {"r²SCAN+rVV10": 3.45, "HSE06-D3(BJ)": 4.18}, "band_edges_from_the_vacuum_eV": {"r²SCAN+rVV10": {"highest_filled": -5.82, "lowest_empty": -2.37}, "HSE06-D3(BJ)": {"highest_filled": -6.3, "lowest_empty": -2.12}}, "dipole_e_Å": 0.98}, {"state": "the leaving gas", "is": "a molecule of HCl", "lengths_Å": {"Cl114–H113": 1.28}, "stiff_vibrations_per_cm": [2971], "bonded_neighbours_Å": {"H113": "Cl114 1.28", "Cl114": "H113 1.28"}, "bader_charges_e": {"H113": 0.29, "Cl114": -0.29}, "homo_lumo_gap_eV": {"r²SCAN+rVV10": 7.77, "HSE06-D3(BJ)": 8.29}}]}, "structures": {"about": "Positions in Å of the reacting groups and the atoms that hold them, with the vacuum along +z. The slab is periodic in its plane, so two bonded atoms may be printed a cell apart. The minima and saddles are r²SCAN+rVV10's.", "the path's start": "Al2 4.66 2.43 13.80; N6 4.66 4.34 13.72; N22 3.12 1.87 12.88; N23 6.19 1.87 12.88; Al26 3.06 4.92 12.90; Al27 6.25 4.92 12.90; H113 4.66 4.59 14.70; Cl114 4.66 2.05 15.91", "the surface after the step": "Al2 4.66 2.59 13.52; N6 4.66 4.34 13.73; N22 3.10 1.85 12.88; N23 6.21 1.85 12.88; Al26 3.10 4.92 12.96; Al27 6.21 4.92 12.96"}, "run_times": ["relaxations with the learned potential PET-MAD and D3(BJ) (114 atoms): 36 s on 8 vCPUs (Intel Xeon).", "search for the step's paths with the learned potential PET-MAD and D3(BJ) (114 atoms): 482 s on 16 vCPUs (AMD EPYC).", "r²SCAN+rVV10 relaxation in our DFT code, with the learned potential PET-MAD choosing the steps, 3 runs (112 to 114 atoms): 47 to 71 s each on 16 vCPUs (AMD EPYC, Intel Xeon).", "r²SCAN+rVV10 single point in our DFT code, with a search for lower electronic states, 6 runs (112 to 114 atoms): 80 to 263 s each on 16 vCPUs (AMD EPYC, Intel Xeon).", "r²SCAN+rVV10 search for saddles and their ends in our DFT code, with the learned potential PET-MAD choosing the steps (114 atoms): 1,149 s on 16 vCPUs (Intel Xeon).", "r²SCAN+rVV10 relaxation of a molecule in our DFT code, with the learned potential PET-MAD choosing the steps (2 atoms): 16 s on 8 vCPUs (AMD EPYC).", "r²SCAN+rVV10 single point of a molecule in our DFT code, with a search for lower electronic states (2 atoms): 19 s on 8 vCPUs (AMD EPYC 9755).", "rev-vdW-DF2 single point of a molecule in our DFT code, with a search for lower electronic states (2 atoms): 15 s on 8 vCPUs (AMD EPYC 9755).", "RPBE single point of a molecule in our DFT code, with a search for lower electronic states (2 atoms): 7 s on 8 vCPUs (AMD EPYC 9755).", "HSE06-D3(BJ) single point of a molecule in our DFT code, with a search for lower electronic states (2 atoms): 12 s on 8 vCPUs (AMD EPYC 9755).", "ωB97M-V single point of a molecule in our DFT code, with a search for lower electronic states (2 atoms): 35 s on 8 vCPUs (AMD EPYC 9755).", "rev-vdW-DF2 single point in our DFT code, with a search for lower electronic states, 2 runs (112 to 114 atoms): 56 to 60 s each on 16 vCPUs (AMD EPYC).", "RPBE single point in our DFT code, with a search for lower electronic states, 2 runs (112 to 114 atoms): 50 to 55 s each on 16 vCPUs (AMD EPYC).", "HSE06-D3(BJ) single point in our DFT code, with a search for lower electronic states (114 atoms): 279 s on 16 vCPUs (AMD EPYC).", "ωB97M-V single point in our DFT code, with a search for lower electronic states, 2 runs (112 to 114 atoms): 43 to 46 s each on one H100.", "HSE06-D3(BJ) single point in our DFT code, with a search for lower electronic states (112 atoms): 17 s on one H100.", "r²SCAN+rVV10 force constants by finite differences in our DFT code, 2 runs (112 to 114 atoms): 227 to 769 s each on 16 vCPUs (AMD EPYC, Intel Xeon 6975P-C).", "r²SCAN+rVV10 force constants by finite differences in our DFT code (2 atoms): 29 s on 8 vCPUs (AMD EPYC 9755)."]}